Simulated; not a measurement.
{"formula": "SnO", "space_group": "P4/nmm", "property": "relaxed structure and ground state", "method": {"name": "rVV10", "program": "VASP 6.6.1", "in_general": "The crystal is relaxed with density functional theory in VASP, a plane-wave PAW code, using rVV10, a nonlocal van der Waals functional, with spin. DFT starts from a learned potential's guess (PET-MAD or PET-OMat) where that lies near the starting structure, and from the starting structure too where the guess goes far. A few collinear magnetic orders are tried wherever a moment survives, and the relaxation keeps the starting symmetry unless such an order lowers it. All this is at 0 K, for perfectly ordered crystals, without zero-point energy, spin–orbit coupling or a Hubbard U. VASP gives the energies, forces and stresses, and our own optimiser moves the atoms and the cell, with the stress corrected for the finite cutoff."}, "values": {"volume_Å3_per_atom": 18.72, "density_g_per_cm3": 5.97, "formation_energy_eV_per_atom": -1.444, "band_gap_eV": 0.38, "least_direct_gap_eV": 2.02, "magnetic_order": "none"}, "structure": {"origin_choice": 2, "cell": {"a": 3.89, "c": 4.948}, "sites": [["Sn", "2c", 0.25, 0.25, 0.2354], ["O", "2a", 0.75, 0.25, 0]], "relaxed_in": "rVV10", "starting_structure": "a measured one from the Crystallography Open Database", "before_relaxation": {"space_group": "P4/nmm", "origin_choice": 2, "cell": {"a": 3.799, "c": 4.841}, "sites": [["Sn", "2c", 0.25, 0.25, 0.2369], ["O", "2a", 0.75, 0.25, 0]]}}, "measured": ["Measured at an unlisted temperature: a = 3.799 Å and c = 4.841 Å (Izumi, Journal of Solid State Chemistry, 1981; COD 1100021). The relaxed volume is 7.2% larger. In the measured cell, the relaxed fractional coordinates put every atom within 0.01 Å of its measured place."], "notes_on_the_results": {"notes": ["Relaxed SnO: space group P4/nmm, 4 atoms in the primitive cell, 18.72 Å³ per atom, 5.97 g/cm³", "Neighbours: Sn has 4 O at 2.27 Å [SnO₄, all to one side, with angles of 75 and 118°]. O has 4 Sn at 2.27 Å. The shortest Sn–Sn distance is 3.60 Å.", "The strongest bonds, judged by their lengths, form layers, and the shortest contact between those is Sn–Sn at 3.80 Å.", "Formation energy: −1.444 eV per atom, from grey Sn (space group Fd-3m) and O₂ molecules.", "Magnetism: no moments survive from a start with parallel spins.", "Band gap (rVV10): 0.38 eV, indirect, from a point near k = (0.07, 0, 0) to M. The least direct gap is 2.02 eV, at a point near k = (0, 0, 0.1). Here k is in the reciprocal axes of the conventional cell."]}, "run_times": {"this_calculation": ["VASP, rVV10 single point (4 atoms, 64 k-points, spin-polarised, light settings): 20 s on 16 vCPUs (AMD EPYC).", "The learned potential PET-OMat, finite-difference Hessian to precondition DFT's relaxation, 2 runs (4 atoms): 6 to 12 s each on 4 vCPUs (AMD EPYC).", "VASP, rVV10 relaxation, 2 runs (4 atoms): 59 s (256 k-points, 3 steps) and 78 s (108 k-points, 5 steps) on 16 vCPUs (AMD EPYC).", "VASP, rVV10 single point with band energies (4 atoms, 256 k-points, bands at 173 k-points): 48 s on 16 vCPUs (AMD EPYC).", "Together these used 56 vCPU-minutes."]}}